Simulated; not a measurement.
{"formula": "MgIn2S4", "space_group": "Imma", "property": "a first look at the mean thermal expansion and, from orthorhombic up, each axis's", "method": {"name": "quasi-harmonic phonons in a learned potential, starting from the crystal as relaxed in r²SCAN", "program": "the learned potential PET-OMAD", "settings": {"potential": "PET-OMAD"}, "run_in": "PET-OMAD", "by_quantity": ["bulk modulus: PET-OMAD, Reuss's bound at 300 K, on a structure that the potential relaxed and DFT didn't", "Grüneisen parameter: PET-OMAD, quasi-harmonic to first order, on a structure that the potential relaxed and DFT didn't, at 300 K", "heat capacity: PET-OMAD, quasi-harmonic to first order, at constant pressure, on a structure that the potential relaxed and DFT didn't, at 300 K", "linear thermal expansion: PET-OMAD, quasi-harmonic to first order, on a structure that the potential relaxed and DFT didn't, at 300 K; a mean over directions", "mean linear thermal expansion: PET-OMAD, quasi-harmonic to first order, on a structure that the potential relaxed and DFT didn't; a mean over directions"], "in_general": "The potential, not DFT, relaxes the crystal, whose phonons are calculated with it pulled and pushed. Grüneisen's relation gives the expansion, at the volume of 0 K. A potential's phonons can change erratically with strain. Which axis expands most is often wrong. The potential gives the forces and stresses. Our own scripts relax the crystal and take its compliance and force constants by finite differences, phonopy interpolates those, and the scripts sum over the modes.", "caveats": ["In our test PET-OMAD ranked the axes rightly for only 11 of 22 crystals. It leaves out electrons, spins, defects, melting and other changes of phase, and any anharmonicity beyond the modes' shift with strain.", "This first-order formula was chosen here over the full quasi-harmonic one because it matched measured expansions better, and this crystal may have been among those compared.", "The real crystal is a cubic spinel that is mostly inverse, with Mg and In mixed on the octahedral sites. This is an ordered model of the wholly inverse one, in Imma, whose a and b axes lie at 45° to the cube's."]}, "caution": "Some of these results are doubtful; see the notes after them.", "structure": {"cell": {"a": 7.662, "b": 7.579, "c": 10.729}, "sites": [["Mg", "4a", 0, 0, 0], ["In", "4c", 0.25, 0.25, 0.25], ["In", "4e", 0, 0.25, 0.6152], ["S", "8h", 0, 0.0121, 0.2417], ["S", "8i", 0.2283, 0.25, 0.0083]], "relaxed_in": "r²SCAN", "starting_structure": "a guess, made by putting its elements into the structure of NiFe2O4 from the Materials Project"}, "values": {"mean_linear_thermal_expansion_at_300_K_by_a_learned_potential_in_10⁻⁶/K": 3.6, "mean_linear_thermal_expansion_from_300_to_1000_K_by_a_learned_potential_in_10⁻⁶/K": 4.2, "mean_Grüneisen_parameter_at_300_K_by_a_learned_potential": 0.47, "thermal_pressure_coefficient_at_300_K_by_a_learned_potential_in_MPa/K": 0.81, "Reuss_bulk_modulus_at_300_K_by_a_learned_potential_in_GPa": "77.9 (and 71.1 at 0 K without vibrations)", "heat_capacity_at_constant_pressure_at_300_K_by_a_learned_potential_in_J/(K·mol_of_atoms)": 22.9, "thermal_expansion_along_a_at_300_K_by_a_learned_potential_in_10⁻⁶/K": 14.3, "thermal_expansion_along_b_at_300_K_by_a_learned_potential_in_10⁻⁶/K": -1.1, "thermal_expansion_along_c_at_300_K_by_a_learned_potential_in_10⁻⁶/K": -2.5}, "notes_on_the_results": {"notes": ["Thermal expansion, quasi-harmonic to first order, in the learned potential PET-OMAD, which learned PBEsol. The potential itself relaxed the crystal, to 21.96 Å³ per atom, and every value here is for that structure, which DFT didn't relax. The phonons are on a dense mesh, with the crystal pulled and pushed a little. The axes are those of its cell in Imma, with a = 7.63, b = 7.56 and c = 10.66 Å. The values along them are very unsure: the length of our pulls alone can part two equivalent directions by 10 × 10⁻⁶/K, as it did when hcp Zr was treated as orthorhombic. In our test PET-OMAD ranked the axes rightly for only 11 of 22 crystals. It leaves out electrons, spins, defects, melting and other changes of phase, and any anharmonicity beyond the modes' shift with strain.", "At 300 K the mean linear coefficient is 3.6 × 10⁻⁶/K: 14.3 along a, −1.1 along b and −2.5 along c. The mean coefficient is −0.2 at 100 K, 2.6 at 200 K, 4.0 at 400 K, 4.2 at 500 K, 4.4 at 700 K and 4.4 at 1000 K, and averages 4.2 from 300 to 1000 K. The modes and the stiffness are kept as at 0 K, so a real crystal's coefficient usually rises further when hot.", "At 300 K the coefficient is the mean Grüneisen parameter, 0.47, times the heat capacity, 1.72 J/(K cm³), over three times the bulk modulus, 75.2 GPa by Reuss's bound, all at the volume that zero-point motion gives at 0 K. The first two multiply to the thermal pressure coefficient, by which the pressure rises at fixed volume: 0.81 MPa/K.", "The lowest third of the modes, at 86 cm⁻¹ on average and with 66% of their kinetic energy on In, have a Grüneisen parameter of −1.04, and add −2.8 × 10⁻⁶/K to the mean coefficient. For the middle third (210 cm⁻¹, 74% on S) those are 0.93 and 2.4, and for the highest (301 cm⁻¹, 73% on S) 1.73 and 4.0.", "Modes with a negative Grüneisen parameter, which stiffen as the crystal swells, take 3.2 × 10⁻⁶/K from the mean coefficient, which is 47% of what the rest adds. They lie at 66 cm⁻¹ on average, with 69% of their kinetic energy on In.", "If the cell were held, the thermal pressure would grow by 1.62 along a, 0.28 along b and 0.69 along c, in MPa/K. The compliances that turn that into strain, at the volume of 0 K, are S₁₁ = 12.6, S₂₂ = 14.6, S₃₃ = 22.5, S₁₂ = 0.96, S₁₃ = −9.40 and S₂₃ = −9.77 per TPa.", "Zero-point motion changes the static crystal's volume by +0.41%, and warming to 300 K by a further +0.11%. That takes the bulk modulus from the static crystal's 71.1 GPa to 77.9. The heat capacity at 300 K is 22.8 J/(K·mol of atoms) at constant volume, and 22.9 at constant pressure."], "on_the_method": {"caveats": ["The phonons are on a dense mesh, with the crystal pulled and pushed a little. The axes are those of its cell in Imma, with a = 7.63, b = 7.56 and c = 10.66 Å. The values along them are very unsure: the length of our pulls alone can part two equivalent directions by 10 × 10⁻⁶/K, as it did when hcp Zr was treated as orthorhombic."]}}, "run_times": {"this_calculation": ["The learned potential PET-OMAD, relaxation (14 atoms): 13 s on 4 vCPUs (AMD EPYC).", "The learned potential PET-OMAD, relaxation, and quasi-harmonic phonons in supercells (14-atom unit cell): 2.4 min on 4 vCPUs (AMD EPYC).", "Together these used 10 vCPU-minutes."]}}